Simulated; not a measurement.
{"formula": "Sc3Zn4Ga4", "space_group": "Immm", "property": "orbital make-up of the electronic states", "method": {"name": "r²SCAN, with Löwdin's projections of the states", "program": "our DFT code", "known_error": "In our tests on 61 crystals, our DFT code and VASP agreed within 0.05 eV on a centre and 1 point on a share nine times in ten, but another choice of orbitals often changes a share by 10 to 60% of itself, and typically moves a centre by 0.1 eV, or by 0.3 for an early metal's d and 0.7 for a metal's p."}, "notes": ["Our DFT code projects the states on free atoms' orbitals, made orthogonal by Löwdin's method, and our own script averages over energy, so counts and shares are approximate.", "A shell's centre is the mean energy of the middle 80% of its filled states, over all its element's atoms, and its marks are the means around their 10% and 90% points. Its count includes its share of the bonds, so a formally empty shell has one too.", "In our tests against measurement (in arXiv:1505.05245 and arXiv:2007.11150), r²SCAN put the d states of Zn and Cd 1.6 to 3.2 eV too high.", "Energies are from the Fermi level, and states are counted down to −17 eV. A shell may have gaps between its marks, so its centre is a mean and needn't be a level. Weight in a distant band can pull a mark far out, and the centre too.", "Densities of states are of both spins, and are converged to about 5%, except beside narrow peaks and in dips. Those at the Fermi level are averaged over about 0.1 eV, so beside a steep edge they take in its tail.", "The rest of the states lies in shells that aren't named, such as most elements' outer s, or in no orbital, as between the atoms. Most metals' empty p shells aren't projected on, so their neighbours' counts and shares take in part of that weight.", "The d shell of Sc is wide enough to take in part of the neighbours' states, so its weight in the filled states and at the Fermi level can be too high."], "values": {"filled_shells": {"Sc 3d": {"electrons_per_atom": 2.0, "centre_eV": -1.82, "lower_mark_eV": -6.0, "upper_mark_eV": -0.2}, "Zn 3d": {"electrons_per_atom": 9.9, "centre_eV": -7.86, "lower_mark_eV": -8.4, "upper_mark_eV": -7.5}, "Ga 4s": {"electrons_per_atom": 1.3, "centre_eV": -7.11, "lower_mark_eV": -9.6, "upper_mark_eV": -3.1}, "Ga 4p": {"electrons_per_atom": 2.9, "centre_eV": -3.19, "lower_mark_eV": -7.4, "upper_mark_eV": -0.9}}, "states_at_the_fermi_level_per_eV_per_atom": 0.45, "mean_states_per_eV_per_atom_in_ranges_from_the_fermi_level": {"−1.5 to 0 eV": 0.39, "−0.3 to 0 eV": 0.47, "0 to 0.3 eV": 0.39, "0 to 1.5 eV": 0.41}, "shares_at_the_fermi_level_percent": {"Sc 3d": 62, "Ga 4p": 22, "Ga 4s": 1, "Zn 3d": 1, "the rest": 13}, "states_at_the_fermi_level_per_eV_per_atom_of_its_element": {"Sc 3d": 1.02, "Zn 3d": 0.016, "Ga 4s": 0.018, "Ga 4p": 0.28}}, "structure": {"cell": {"a": 3.32, "b": 4.262, "c": 26.304}, "sites": [["Sc", "2a", 0, 0, 0], ["Sc", "4j", 0.5, 0, 0.3589], ["Zn", "4i", 0, 0, 0.2608], ["Zn", "4j", 0.5, 0, 0.0927], ["Ga", "4i", 0, 0, 0.4525], ["Ga", "4j", 0.5, 0, 0.1847]], "relaxed_in": "r²SCAN", "starting_structure": "a calculated one from the Alexandria database"}, "ground_state": {"method": "r²SCAN", "program": "our DFT code", "energy_above_hull_meV_per_atom": 54, "magnetic_order": "none"}, "notes_on_the_results": {"notes": ["Within 1.5 eV of the Fermi level the density of states, per eV and atom and averaged over about 0.1 eV, is highest (0.81) at +1.45 eV. Within 1.5 eV of the Fermi level it is lowest (0.31) at +0.95 eV."]}, "run_times": {"this_property": ["Our DFT code, r²SCAN single point with density of states (11 atoms, 11×11×11 k-mesh, 20×20×20 k-mesh for the density of states): 1.8 min on 16 vCPUs (AMD EPYC)."]}}